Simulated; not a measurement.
{"formula": "CoAuF6", "space_group": "P-1", "property": "surface energy and band edges", "of": {"face": "(0 1 0)", "termination": "F, with F at 0.83 Å and F at 0.97 Å beneath it as cut"}, "method": {"name": "r²SCAN+U+rVV10 (U = 2.3 eV on Co) on a slab, with HSE06 for the band edges that are marked so", "program": "dft", "known_error": "Magnets with a gap are untested, and on ten faces of other crystals ionisation energies were on average 0.8 eV too low in r²SCAN and 0.4 eV off in HSE06, and up to 1.7 and 1.1 too low. No slab in those tests had a U."}, "notes": ["The slab was started in the crystal's magnetic order, and no other was tried at the face.", "Layers, chains or molecules can stay where the learned potential left them, with forces under the limit, so the outer atoms' moves are unsure.", "The moments are sizes, for each element's outermost atoms, however deep those lie. Each is within a sphere whose radius is about 0.4 of its atom's shortest bond, so a change in that bond at the face changes the value by that alone.", "The cut breaks only long contacts, 7.7 Au–F (2.70 Å) per nm², for the two new faces together.", "In the slab's middle, the orbitals that have a U started from the crystal's own filling. Near its faces they went on from a thinner slab's, which had started from that too. The free atoms were slightly shaken. The outer ions' other fillings weren't searched, and one may lie lower.", "The slab is bare and stoichiometric. A learned potential (PET-OMat) chose its cut and starting positions, from which r²SCAN+U+rVV10 relaxed it, with its middle held. A reconstruction may have been missed.", "The values leave out spin–orbit coupling.", "The remaining notes are on the crystal's structure and ground state.", "In our tests on five chlorides and bromides, the gap in r²SCAN with a U was up to 1.5 eV too narrow. We have tested no fluoride, whose gap may be several eV too narrow.", "r²SCAN+U+rVV10 can choose the wrong magnetic order, or give one to a crystal that really has none."], "caution": "Some of these results are doubtful; see the notes after them.", "structure": {"cell": {"a": 4.855, "b": 5.247, "c": 5.343, "alpha": 111.47, "beta": 91.17, "gamma": 121.39}, "sites": [["Co", "1a", 0, 0, 0], ["Au", "1f", 0.5, 0, 0.5], ["F", "2i", 0.081, 0.8152, 0.2465], ["F", "2i", 0.2455, 0.8499, 0.7507], ["F", "2i", 0.3731, 0.3923, 0.2036]], "relaxed_in": "r²SCAN+U+rVV10 (U = 2.3 eV on Co)", "starting_structure": "a calculated one from the Alexandria database", "slab": {"atoms": 48, "thickness_A": 24.1, "surface_cell": {"a": 4.85, "b": 5.34, "gamma": 91.2}}}, "values": {"surface_energy_J_per_m2": 0.22, "ionisation_energy_eV": 9.22, "electron_affinity_eV": 7.41, "ionisation_energy_hse06_eV": 10.3, "electron_affinity_hse06_eV": 6.96, "gap_at_face_eV": 1.81, "tensile_surface_stress_averaged_over_directions_N_per_m": 0.0, "outer_atoms_move_out_from_slab_middle_A": {"F": -0.01}, "moment_within_spheres_of_topmost_atoms_μB": {"Co": 2.94}, "their_moment_within_spheres_in_the_crystal_μB": {"Co": 2.97}}, "ground_state": {"method": "r²SCAN+U+rVV10", "program": "dft", "energy_above_hull_meV_per_atom": 14, "magnetic_order": "antiferromagnetic"}, "notes_on_the_results": {"notes": ["In HSE06 the crystal and the slab may have their open shells in different states, so its band edges are less sure."]}, "run_times": {"this_property": ["The learned potential PET-OMat, first guess at the structure, which DFT may not use (16 atoms): 12 s on 4 vCPUs (AMD EPYC).", "The learned potential PET-OMat, screening and relaxations of candidate slabs, 5 runs: from 8 s (at most 96 atoms) to 9.7 min (at most 96 atoms, 13 faces) on 16 vCPUs (AMD EPYC), summing to 23 min.", "r²SCAN+U+rVV10 relaxation in a fixed cell, 9 runs (spin-polarised): from 28 s (16 atoms, 63 k-points, 7 steps) to 11 min (160 atoms, 6 k-points, cell with vacuum, 7 steps) on 16 vCPUs (AMD EPYC), summing to 31 min.", "r²SCAN+U+rVV10 single point, 12 runs (spin-polarised): from 11 s (16 atoms, 60 k-points) to 5.4 min (160 atoms, 6 k-points, cell with vacuum) on 16 vCPUs (AMD EPYC), summing to 16 min.", "r²SCAN+U+rVV10 single point with band energies, 4 runs (spin-polarised): from 5 s (16 atoms, 36 k-points, bands at 1 k-point) to 15 min (160 atoms, 6 k-points, bands at 17 k-points, cell with vacuum) on 16 vCPUs (AMD EPYC), summing to 22 min.", "HSE06 single point with band energies (16 atoms, 36 k-points, bands at 2 k-points, spin-polarised): 42 s on 16 vCPUs (AMD EPYC).", "HSE06 single point (32 atoms, 9 k-points, spin-polarised, cell with vacuum): 22 min on 16 vCPUs (AMD EPYC).", "HSE06 single point, 2 runs (spin-polarised, cell with vacuum): 89 min (64 atoms, 4 k-points) and 95 min (112 atoms, 2 k-points) on 32 vCPUs (AMD EPYC).", "HSE06 single point, with its SCF unconverged (112 atoms, 2 k-points, spin-polarised, cell with vacuum): 43 min on 32 vCPUs (Intel Xeon).", "Together these used 151 vCPU-hours.", "These runs were for 3 cuts of its faces together."]}}